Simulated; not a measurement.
{"kind": "a ferroelectric domain wall in a random alloy", "material": "Hf₀.₅₀₀Zr₀.₅₀₀O₂", "phase": "the polar orthorhombic phase (Pca2₁), with its long axis a, its polar and spacer layers of oxygen stacked along b, and its polar axis c. Its non-polar parent is taken as the cubic fluorite", "condition": "on its own relaxed lattice", "wall": "180° wall on (010), with the tetragonal pattern kept and the polar layers in register", "domains": "B is A under the operation (−a,b,−c) about a cation's site of the cubic fluorite. The tetragonal pattern is the oxygen columns' alternating shift along a.", "route": "As the wall moves, each oxygen stays within its own tetrahedron of cations.", "method": "Plane-wave PAW DFT at 0 K, with no applied field and no zero-point energy, in the DFT code, whose builds are named with the runs below. The main method is r²SCAN+rVV10, on whose forces the structures were relaxed. The periodic cell has 216 sites and two walls, and is 45 Å long. It holds one random arrangement (number 1), with the guests spread evenly over the planes, and its lattice is the single domain's, relaxed in the host's shape. The wall's energy is the mean of four walls, from two cells in which the domains have changed places, so that the alloy's local preference for either domain cancels. One wall was then put at four places, 5.0 Å apart, which climbing elastic bands join. The learned potential PET-MAD proposed starts and steps. It relaxed 6 shaken copies of each single domain, 11 of each place of the wall and several starting paths for each band, and DFT tried the lowest. A copy of a single domain in which a row had reversed wasn't counted, though in a rich alloy one can be lower. The values in r²SCAN, PBEsol, LDA and HSE06 are single points on the main method's structures, stretched as each one's lattice of the pure host is, which tend to agree better than separate relaxations would. At this wall the LDA can favour the form halfway through a step, where it usually has no point. So its barriers, which count from a band's ends, can lie far under its highest climbs, as they did by 21 to 69% in three alloys that are rich in Zr. In a rich alloy the pure host's stretch leaves the other methods under stress. The DFT code's energies are on a shifted 2×2×1 k-mesh, at a cutoff of 540 eV (510 in HSE06). Its search for lower electronic states was on for each of those points, which were closed shells, without spin. No mean is given in the LDA.", "numerical_checks": "One arrangement in a small cell is only a sample. Along one series of AlScN the wall's energy strayed from a smooth trend by up to about 20%. Barriers hold only for the cell that is named, since in AlN eight lone defects' effects on one changed by 100% of their mean size, on average, in a cell of twice the area.", "series": ["The 180° wall on (010), with the tetragonal pattern kept and the polar layers in register, moving so that each oxygen stays within its own tetrahedron of cations, in HfO₂ alloyed with Zr, in arrangement 1, changing the share of its Hf that is replaced", "The 180° wall on (010), with the tetragonal pattern kept and the polar layers in register, moving so that each oxygen stays within its own tetrahedron of cations, in HfO₂ with about 50% of its Hf replaced, in arrangement 1, changing the guests"], "lab_check": "No measured wall energy, barrier or binding energy was found for HfO₂ or ZrO₂, so these values are unchecked. Of the first twelve 180° walls calculated in Hf₀.₅Zr₀.₅O₂, the main method's lowest is the one that is locally Pbca, which is the one that has been imaged (PMC8814215). That is a weak test, since earlier calculations agree. A preprint's line scans find more La at two of HfO₂'s walls than in the domains (arXiv:2603.15041), and our mark, set beforehand, was that La paired with a vacancy binds by over 0.05 eV at more than half of the walls. It does so at four of the six that were calculated, one of them by only 0.07 eV, and the other two give no binding, since the vacancy hops. That too is weak, as it tests only a sign, and our rule for telling a hop was settled after those runs.", "wall_energy_mJ_per_m2": {"r²SCAN+rVV10": 383, "r²SCAN": 349, "PBEsol": 359, "LDA": 406, "HSE06": 332}, "mean_barrier_of_the_three_steps_in_both_directions_mJ_per_m2": {"r²SCAN+rVV10": 42, "r²SCAN": 45, "PBEsol": 39, "HSE06": 42}, "agreement": "The methods agree on the sign of the wall's energy, and span 18% of the largest value. The methods agree on the sign of the mean barrier to one step of the wall, and span 13% of the largest value.", "frame": "The wall lies in the xy plane, with the domain A above it and B below, and a step moves it upwards, so that B grows. From the non-polar parent, A's cations are shifted against its anions towards +x, and B's towards −x, and at a 90° wall both towards +z as well. A row is a line of atoms along x.", "steps": [{"band": 1, "cations_beside_the_oxygens_that_move": {"Hf": 4, "Zr": 4}, "barrier_upwards_and_downwards_eV": {"r²SCAN+rVV10": [0.127, 0.158], "r²SCAN": [0.137, 0.165], "PBEsol": [0.121, 0.146], "LDA": [0.088, 0.119], "HSE06": [0.133, 0.149]}}, {"band": 2, "cations_beside_the_oxygens_that_move": {"Zr": 4, "Hf": 4}, "barrier_upwards_and_downwards_eV": {"r²SCAN+rVV10": [0.155, 0.101], "r²SCAN": [0.164, 0.117], "PBEsol": [0.139, 0.099], "LDA": [0.107, 0.053], "HSE06": [0.15, 0.125]}}, {"band": 3, "cations_beside_the_oxygens_that_move": {"Hf": 4, "Zr": 4}, "barrier_upwards_and_downwards_eV": {"r²SCAN+rVV10": [0.108, 0.196], "r²SCAN": [0.12, 0.198], "PBEsol": [0.107, 0.174], "LDA": [0.072, 0.159], "HSE06": [0.122, 0.168]}}], "in_r²SCAN+rVV10": {"lattice_Å": {"a": 5.251, "b": 5.039, "c": 5.063}, "shift_between_the_domains_as_a_share_of_the_pure_host's": 0.999, "wall's_area_in_the_cell_Å2": 53.2, "pure_host's_wall_energy_mJ_per_m2": 420, "bonds_and_charges": {"about": "An ion's neighbours are the counter-ions within 1.27 times the mean of its three shortest bonds.", "in_a_single_domain": {"O": {"least_and_most_Bader_charge": [-1.37, -1.34]}, "Hf": {"ions_by_number_of_neighbours": {"7": 36}, "shortest_mean_longest_bond_Å": [2.022, 2.145, 2.241], "least_and_most_Bader_charge": [2.73, 2.73]}, "Zr": {"ions_by_number_of_neighbours": {"7": 36}, "shortest_mean_longest_bond_Å": [2.029, 2.158, 2.257], "least_and_most_Bader_charge": [2.69, 2.7]}}, "within_2.9_Å_of_the_walls": {"O": {"least_and_most_Bader_charge": [-1.38, -1.32]}, "Hf": {"ions_by_number_of_neighbours": {"7": 10}, "shortest_mean_longest_bond_Å": [2.011, 2.162, 2.412], "least_and_most_Bader_charge": [2.73, 2.73]}, "Zr": {"ions_by_number_of_neighbours": {"7": 6}, "shortest_mean_longest_bond_Å": [2.019, 2.177, 2.425], "least_and_most_Bader_charge": [2.69, 2.7]}}}}, "gap_on_the_k-mesh,_which_misses_Γ,_in_a_single_domain_and_with_the_walls_eV": {"r²SCAN+rVV10": [4.73, 4.57], "HSE06": [5.84, 5.68]}, "structure_in_r²SCAN+rVV10": {"about": "The atoms within 2.9 Å of the plane where the domains were joined, in Å.", "cell": [[5.063, 5.251, 0.0], [-5.063, 5.251, 0.0], [0.072, 0.005, 45.541]], "atoms": ["O 1.680 1.829 -2.815", "O -0.852 6.029 -2.818", "O 1.777 4.494 -2.261", "O 4.316 3.366 -2.271", "O 1.677 7.086 -2.799", "O -0.831 0.773 -2.829", "O -3.261 4.495 -2.255", "O -0.753 3.353 -2.262", "Zr 0.087 -0.078 -1.227", "Zr 2.613 2.693 -1.225", "Zr 0.077 5.175 -1.219", "Hf -2.453 2.714 -1.227", "O 1.276 1.139 0.025", "O -1.257 6.720 0.009", "O 1.285 3.694 0.010", "O 3.814 4.181 -0.004", "O 1.282 6.394 0.016", "O -1.268 1.478 -0.006", "O -3.776 3.690 0.007", "O -1.261 4.175 -0.002", "Zr -0.066 2.702 1.226", "Hf -2.589 5.153 1.229", "Zr -0.054 7.956 1.231", "Hf 2.486 5.164 1.216", "O 0.817 1.872 2.851", "O -1.693 6.043 2.809", "O 0.777 4.534 2.258", "O 3.287 3.386 2.256", "O 0.842 7.130 2.849", "O -1.695 0.790 2.819", "O -4.303 4.538 2.259", "O -1.777 3.386 2.271"]}, "run_times": ["r²SCAN+rVV10 relaxation of the unit cell, with starts or steps proposed by the learned potential PET-MAD, and its Berry phases (12 atoms): 73 s on 8 vCPUs (AMD EPYC).", "r²SCAN+rVV10 relaxations and elastic bands of a clean wall in the DFT code, with starts or steps proposed by the learned potential PET-MAD (108 atoms): 2,751 s on 8 vCPUs (AMD EPYC).", "r²SCAN+rVV10 single points, with a search for lower electronic states (108 atoms): 905 s on 8 vCPUs (AMD EPYC).", "r²SCAN+rVV10 relaxations of the alloy's two single domains, in the DFT code, with starts or steps proposed by the learned potential PET-MAD (216 atoms): 462 s on 16 vCPUs (AMD EPYC).", "r²SCAN+rVV10 relaxations of the alloy with the wall at one place, in the DFT code, with starts or steps proposed by the learned potential PET-MAD, 5 runs (216 atoms): 299 to 448 s each on 16 vCPUs (AMD EPYC).", "r²SCAN+rVV10 elastic bands of one step of the wall, in the DFT code, with starts or steps proposed by the learned potential PET-MAD, 3 runs (216 atoms): 1,318 to 1,635 s each on 16 vCPUs (AMD EPYC).", "r²SCAN+rVV10 single points, with a search for lower electronic states (216 atoms): 2,300 s on 16 vCPUs (AMD EPYC).", "r²SCAN relaxation of the unit cell, with starts or steps proposed by the learned potential PET-MAD, and its Berry phases (12 atoms): 61 s on 8 vCPUs (AMD EPYC).", "r²SCAN single points, with a search for lower electronic states (216 atoms): 2,478 s on 16 vCPUs (AMD EPYC).", "PBEsol relaxation of the unit cell, with starts or steps proposed by the learned potential PET-MAD, and its Berry phases (12 atoms): 63 s on 8 vCPUs (AMD EPYC).", "PBEsol single points, with a search for lower electronic states (216 atoms): 470 s on 16 vCPUs (AMD EPYC).", "LDA relaxation of the unit cell, with starts or steps proposed by the learned potential PET-MAD, and its Berry phases (12 atoms): 55 s on 8 vCPUs (AMD EPYC).", "LDA single points, with a search for lower electronic states (216 atoms): 539 s on 16 vCPUs (AMD EPYC).", "HSE06 relaxation of the unit cell, with starts or steps proposed by the learned potential PET-MAD (12 atoms): 63 s on 8 vCPUs (AMD EPYC).", "HSE06 single points, with a search for lower electronic states (216 atoms): 271 s on one H200."]}